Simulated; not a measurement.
{"formula": "TiFeRuSi", "space_group": "F-43m", "property": "second-order optical susceptibility", "method": {"name": "r²SCAN perturbation theory to third order, for the electrons at low frequency with the ions held", "program": "The DFT code, with our own scripts for the figures over directions", "known_error": "In our tests on CdTe, ZnGeP₂, GaAs and ZnO, whose gaps in r²SCAN are under 1.5 eV, the largest entries were 1.2, 1.2, 1.35 and 3.2 times those measured with infrared light (ZnO's by Zu et al., arXiv:2304.14532), and a smaller entry was far rougher."}, "notes": ["The response has local fields but no excitons, and keeps r²SCAN's own gap, which is about 0.6 eV on its k-mesh, though a mesh can miss the band edges.", "d is half of χ⁽²⁾, in Voigt's notation with x, y and z along a, b and c. Symmetry, and Kleinman's at low frequency, gives the entries that aren't listed, and all change sign in the inverted crystal.", "A powder's d is Kurtz and Perry's root mean square over orientations, which ignores phase matching. The largest d is a size, without its sign.", "Miller's ratio is the powder's d over the cube of the mean linear susceptibility.", "A direction in square brackets is a lattice vector's.", "The remaining notes are on the crystal's structure and ground state.", "r²SCAN puts the magnetic metals Cr, Fe and Co too low in energy beside many of their compounds, so one that has been made can seem unstable, most of all where that element is among its competing phases.", "In an intermetallic compound, boride, carbide or silicide of a transition metal, the gap in r²SCAN can be too wide as well as too narrow."], "structure": {"cell": {"a": 5.821}, "sites": [["Ti", "4a", 0, 0, 0], ["Fe", "4c", 0.25, 0.25, 0.25], ["Ru", "4d", 0.75, 0.75, 0.75], ["Si", "4b", 0.5, 0.5, 0.5]], "relaxed_in": "r²SCAN", "starting_structure": "a calculated one from the Open Quantum Materials Database"}, "values": {"powder_d_pm_per_V": 48.4, "largest_d_with_pump_and_harmonic_polarised_alike_pm_per_V": 66.1, "light_polarised_for_that_d": "along [111]", "d_pm_per_V": {"d14": 57.3}, "refractive_index": 5.113, "miller_ratio_pm_per_V": 0.003}, "ground_state": {"method": "r²SCAN", "program": "dft", "energy_above_hull_meV_per_atom": 39, "magnetic_order": "none"}, "run_times": {"this_property": ["r²SCAN DFPT Raman tensors and χ⁽²⁾ with their ground state (4 atoms, 6×6×6 k-mesh, 11×11×11 k-mesh for the density and further k-points of its own for the field's response): 47 s on 16 vCPUs (Intel Xeon)."]}}